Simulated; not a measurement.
{"formula": "NiPdGaAl", "space_group": "F-43m", "property": "relaxed structure and formation energy", "method": {"name": "r²SCAN", "program": "dft", "known_error": "On alloys and other crystals with few anions or none in our tests, it missed measured formation enthalpies by 0.05 eV per atom and volumes by 1.5% on average. Its competing phases and elements may have used any of our builds. Put on one zero, their energies agreed within 0.13 meV per atom in nine of ten, but about one magnetic run in fifty ended in another state."}, "notes": ["A learned potential took the relaxation's first steps, and DFT finished it. No distortion of lower symmetry was looked for, except any that an order of spins or orbitals brings, so the crystal may be unstable against one.", "The hull is built from a list of measured and predicted phases of these elements, in the same method. Most of those were relaxed by a learned potential and then loosely by DFT, which in a few left the potential's cell as it was.", "In our tests the cohesive energies of 22 transition metals missed by 0.4 eV per atom on average, and a compound carries its elements' errors in proportion.", "The states at the Fermi level are averaged over about 0.1 eV.", "Our list of phases has no other structure of this formula, so none was compared."], "structure": {"cell": {"a": 5.947}, "sites": [["Ni", "4a", 0, 0, 0], ["Pd", "4b", 0.5, 0.5, 0.5], ["Ga", "4c", 0.25, 0.25, 0.25], ["Al", "4d", 0.75, 0.75, 0.75]], "relaxed_in": "r²SCAN", "before_relaxation": {"source": "a calculated one from the Alexandria database", "space_group": "F-43m", "cell": {"a": 6.016}, "sites": [["Ni", "4a", 0, 0, 0], ["Pd", "4b", 0.5, 0.5, 0.5], ["Ga", "4c", 0.25, 0.25, 0.25], ["Al", "4d", 0.75, 0.75, 0.75]]}}, "values": {"formation_energy_eV_per_atom": -0.573, "energy_above_hull_meV_per_atom": 93, "cohesive_energy_eV_per_atom": 4.37, "band_gap_eV": 0.0, "states_at_fermi_level_per_eV_per_atom": 0.36, "unenhanced_sommerfeld_coefficient_mJ_per_K2_per_mol_of_atoms": 0.85, "density_g_per_cm3": 8.27, "volume_Å3_per_atom": 13.15, "magnetic_order": "none", "dimensions_of_bonding": 3, "is_polar": false, "nearest_neighbours_Å": {"Ni–Al": 2.58, "Ni–Ga": 2.58, "Pd–Ga": 2.58}, "neighbours": {"Ni": "4 Ga at 2.58 Å, 4 Al at 2.58 Å and 6 Pd at 2.97 Å", "Pd": "4 Ga at 2.58 Å, 4 Al at 2.58 Å and 6 Ni at 2.97 Å", "Ga": "4 Ni at 2.58 Å, 4 Pd at 2.58 Å and 6 Al at 2.97 Å", "Al": "4 Ni at 2.58 Å, 4 Pd at 2.58 Å and 6 Ga at 2.97 Å"}, "lowest_mixture_of_other_formulas": [{"formula": "NiAl", "space_group": "Pm-3m", "share_of_atoms": 0.5, "formation_energy_eV_per_atom": -0.676, "structure_is_from": "the Materials Project"}, {"formula": "PdGa", "space_group": "P2_13", "share_of_atoms": 0.5, "formation_energy_eV_per_atom": -0.656, "structure_is_from": "the Materials Project"}], "energy_above_that_mixture_meV_per_atom": 93}, "notes_on_the_results": {"notes": ["The formation energy is relative to ferromagnetic fcc Ni, fcc Pd (ferromagnetic in r²SCAN, unlike the real metal; the moments lower that metal by about 10 meV per Pd atom), α-Ga and fcc Al.", "No lower state came from starting with parallel or opposed spins."]}, "run_times": {"relaxation_and_ground_state": ["The learned potential PET-OMat, first guess at the structure, which DFT may not use (4 atoms): 11 s on 4 vCPUs (AMD EPYC).", "r²SCAN single point, 8 runs: from 4 s (4 atoms, 9×9×9 k-mesh, light settings) to 23 s (8 atoms, 432 k-points, spin-polarised, light settings) on 4 vCPUs (Intel Xeon), summing to 80 s.", "r²SCAN relaxation, 2 runs (4 atoms): 15 s (9×9×9 k-mesh, 5 steps) and 17 s (16×16×16 k-mesh, 4 steps) on 4 vCPUs (Intel Xeon).", "r²SCAN single point with band energies (4 atoms, 1,024 k-points, bands at 145 k-points): 8 s on 4 vCPUs (Intel Xeon).", "Together these used 8.7 vCPU-minutes."]}}